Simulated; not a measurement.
{"formula": "Ag4Au2In", "space_group": "C2/m", "property": "electric field gradients and quadrupole couplings", "method": {"name": "r²SCAN", "program": "dft", "known_error": "These runs use's own PAW data, which differ from the ground state's."}, "notes": ["The gradients are for atoms at rest. Vzz is the tensor's principal value of largest size. A coupling is the size of eQVzz/h, for the isotope's tabulated quadrupole moment Q (Stone, IAEA, INDC(NDS)-0833, 2021).", "Spin–orbit coupling is left out, which can move the gradients at and beside Au and In. In our tests it moved some heavy elements' by next to nothing, and Bi's in Bi₂Se₃ by over half."], "caution": "Some of these results are doubtful; see the notes after them.", "values": {"sites": {"Ag": {"Vzz_1e21_V_per_m2": -5.75, "asymmetry": 0.98}, "Au": {"Vzz_1e21_V_per_m2": 19.4, "asymmetry": 0.11, "Vzz_axis": "at 87° to its shortest bond (to In)", "isotope": "197Au", "quadrupole_coupling_size_MHz": 256, "highest_NQR_line_MHz": 128}, "In": {"Vzz_1e21_V_per_m2": 24.0, "asymmetry": 0.77, "isotope": "115In", "quadrupole_coupling_size_MHz": 449, "highest_NQR_line_MHz": 71.1}}}, "structure": {"cell": {"a": 6.624, "b": 8.952, "c": 4.6, "beta": 93.27}, "sites": [["Ag", "8j", 0.1341, 0.2817, 0.7513], ["Au", "4i", 0.3331, 0, 0.6923], ["In", "2a", 0, 0, 0]], "relaxed_in": "r²SCAN", "starting_structure": "a calculated one from the Alexandria database"}, "ground_state": {"method": "r²SCAN", "program": "dft", "energy_above_hull_meV_per_atom": 97, "magnetic_order": "none"}, "notes_on_the_results": {"notes": ["By Löwdin's projections in the DFT code, Au's d orbitals hold 9.77 electrons, and dxy + dx²−y² − (dxz + dyz)/2 − dz² is −0.06, with z along the axis of Vzz. These counts move charge from anions to cations, so they compare only between sites with like neighbours, and to about 0.03 electron. A positive imbalance makes Vzz more positive, but uneven p orbitals, which aren't counted, often outweigh it.", "The gradient at Au is less sure than the known error says. Those of linear gold(I) were 11 to 38% too small, and those of square-planar gold(III) up to 1.9 mm/s off, most of all where the measured one is near zero.", "At Ag and In, a coarser mesh of k-points may change the gradient by up to a quarter, or by 0.04 × 10²¹ V/m² where it is small.", "Where the asymmetry is near 1, Vzz's sign and axis say little."]}, "run_times": {"this_property": ["r²SCAN single point with electric field gradients (7 atoms, 2,808 k-points): 39 s on 16 vCPUs (Intel Xeon).", "r²SCAN single point with electric field gradients on a coarser k-mesh as a check (7 atoms, 1,400 k-points): 96 s on 4 vCPUs (Intel Xeon).", "r²SCAN single point (7 atoms, 648 k-points): 53 s on 4 vCPUs (AMD EPYC).", "Together these used 20 vCPU-minutes."]}}